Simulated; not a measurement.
{"formula": "CuCd3Br8", "space_group": "C2/m", "property": "magnetic ground state among collinear orders", "method": {"name": "r²SCAN+rVV10", "program": "dft", "known_error": "On insulators without a U in our tests, it told rightly whether a magnet has a net moment or is an antiferromagnet in 124 of 135, missed measured ordered moments by 0.4 μB on average, and gave an order to 9 of 22 that really have none. Its competing phases and elements may have used any of our builds. Put on one zero, their energies agreed within 0.13 meV per atom in nine of ten, but about one magnetic run in fifty ended in another state."}, "notes": ["The moments are spins alone, and a site's is that within a sphere whose radius is about 0.4 of its atom's shortest bond.", "A label such as Br3 counts that element's sites, in the structure's order.", "Without a U, the gap in r²SCAN+rVV10 of a compound with moments on an open d shell can be several times too narrow."], "caution": "Some of these results are doubtful; see the notes after them.", "values": {"magnetic_order": "antiferromagnetic", "kind_of_order_is_decided_in_this_method": true, "net_moment_μB_per_formula_unit": 0.0, "site_moments_μB": {"Cu": [0.51, -0.51], "Br3": [0.08, -0.08]}, "list_of_orders_from_another_structure_or_filling": [{"order": "the ground state's order (spins opposed in half of the Cu–Cu pairs at 7.67 Å and all at 7.79 Å)", "energy_meV_per_magnetic_atom": -7.4}, {"order": "spins opposed in all of the Cu–Cu pairs at 7.67 Å and none at 7.79 Å", "energy_meV_per_magnetic_atom": -7.0}, {"order": "spins opposed in all of the Cu–Cu pairs at 7.67 Å and all at 7.79 Å", "energy_meV_per_magnetic_atom": -6.2}, {"order": "spins opposed in half of the Cu–Cu pairs at 7.67 Å and none at 7.79 Å", "energy_meV_per_magnetic_atom": -4.9}, {"order": "parallel spins", "energy_meV_per_magnetic_atom": 0}]}, "structure": {"cell": {"a": 13.801, "b": 7.762, "c": 7.628, "beta": 125.28}, "sites": [["Cu", "2a", 0, 0, 0], ["Cd", "2b", 0, 0.5, 0], ["Cd", "4e", 0.25, 0.25, 0], ["Br", "4i", 0.2678, 0, 0.2636], ["Br", "4i", 0.2559, 0, 0.7469], ["Br", "8j", -0.0018, 0.2225, 0.7658]], "relaxed_in": "r²SCAN+rVV10", "starting_structure": "a calculated one from the Alexandria database"}, "ground_state": {"method": "r²SCAN+rVV10", "program": "dft", "energy_above_hull_meV_per_atom": 22}, "notes_on_the_results": {"notes": ["By their coarse meshes of k-points, the list's energies can be several meV off.", "The runs in the list of orders had another structure, spin state or filling of the orbitals than the ground state, so their energies don't measure the coupling of its spins.", "The crystal's relaxation moved far from the starting structure.", "Spins are opposed in all of the Cu–Cu pairs at 7.63 Å and in 2/3 at 7.75 Å. The spins form alternating (1 1 −1) layers, 5.4 Å apart. With its spins parallel, the net moment is 1.00 μB per formula unit, which counts the spin outside the spheres too.", "This is the lowest state found from 11 collinear starts. The list's distances and energies, per Cu, are from rougher runs with fewer k-points, on the structure to which parallel spins first relaxed. With the two compared states relaxed and with the full k-points, this state lies 3.3 meV per Cu below parallel spins. The list leaves out further states, from −4.4 up. In the list, the state at 0 is a metal.", "Parallel spins gain 95 meV per Cu by a distortion that changes the crystal's symmetry, to which an opposed order led, and the comparison allows for that."]}}